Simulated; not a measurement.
{"formula": "BiOTeSe2", "space_group": "P4/nmm", "property": "optical response and colour of a metal", "method": {"name": "r²SCAN", "program": "dft", "known_error": "In our tests on 21 metals, its reflectance near 633 nm missed the measured one by 4 percentage points in the median, but by 19 to 28 in copper, TiN and AuAl₂, and in an earlier test by 38 in VN."}, "notes": ["The spectrum is that of independent particles, without local fields or spin–orbit coupling. The free electrons' damping isn't calculated, but taken as 0.1 eV. The transitions between bands are smeared by 0.1 eV, and their lifetimes, which would smooth peaks and dips, are left out.", "The lowest plasmon is taken as the first energy at which ε₁ rises through zero with an ε₂ under 2, or under 5 if that zero is sharp. The strongest peak of energy loss can lie far higher."], "structure": {"origin_choice": 2, "cell": {"a": 4.075, "c": 13.865}, "sites": [["Bi", "2c", 0.25, 0.25, 0.0877], ["O", "2a", 0.75, 0.25, 0], ["Te", "2c", 0.25, 0.25, 0.6232], ["Se", "2c", 0.25, 0.25, 0.3887], ["Se", "2c", 0.25, 0.25, 0.8082]], "relaxed_in": "r²SCAN", "starting_structure": "a calculated one from the Alexandria database"}, "values": {"unscreened_plasma_energy_of_free_electrons_eV": 5.94, "least_unscreened_plasma_energy_over_polarisations_eV": 0.19, "polarisation_of_plasmon_and_onset": "across c", "lowest_plasmon_eV": 7.03, "interband_onset_eV": null, "reflectance_percent": {"450 nm": 48, "550 nm": 50, "633 nm": 53, "650 nm": 55}, "permittivity_at_633_nm": {"ε1": 1.5, "ε2": 7.4}, "interband_ε2": {"0.5 eV": 29, "0.75 eV": 5.9, "1 eV": 2.3, "1.25 eV": 2.4, "1.5 eV": 6.4, "2 eV": 7.1, "3 eV": 9.4, "5 eV": 7.5}, "colour_CIELAB": {"L*": 76, "a*": 1, "b*": 3, "C*": 3}, "sunlight_absorbed_by_an_opaque_piece_percent": 41, "daylight_through_a_10_nm_film_percent": 35, "width_of_hyperbolic_range_eV": 1.05, "absorption_of_a_small_sphere_in_water_um2_per_um3": {"400 to 700 nm": 24, "700 to 1350 nm": 4.0}, "mean_interband_ε2_from_800_to_2500_nm": 6.3}, "ground_state": {"method": "r²SCAN", "program": "dft", "energy_above_hull_meV_per_atom": 38, "magnetic_order": "none"}, "notes_on_the_results": {"notes": ["A reflectance is a flat surface's at normal incidence, and the colour is that of its mirror reflection in daylight. They and ε are means over polarisations. The film is free-standing, and the sunlight is AM1.5G. The sphere is far smaller than the wavelength, and a value for a range is a mean over photon energy.", "The crystal is so anisotropic that the film is calculated from the whole tensor of ε, and not from its mean. The film's value is the daylight that passes through flat grains which are much wider than the wavelength, averaged over all their orientations, for unpolarised light that falls face on. A single crystal 10 nm thick would pass 31 to 42%, depending on its orientation. A film whose grains are far smaller than its thickness would pass 36%, by Bruggeman's effective medium. We haven't tested either model of the grains against a measured film, and grains of a size between them can give a value outside both.", "The free electrons' plasma energy is 5.94 eV (7.3 across c and 0.2 along c). The plasmon is given for light polarised across c, where the crystal conducts best. That polarisation's ε₁ first rises through zero at 3.31 eV, but with an ε₂ of 4.5 that is too damped to count as a plasmon. With such a loss a zero counts only if its width is under a fifth of its energy, and this one's width is 0.97 eV. The lowest zero that is sharp, or has little loss, is the plasmon at 7.03 eV. By axis, the lowest plasmons are: 7.03 eV (a zero at 3.31 eV is too damped) across c and none under 8 eV (a zero at 4.59 eV is too damped) along c.", "Up to 8 eV, the mean ε₂ of the transitions between bands has local peaks of 34 at 0.4 eV, 11 at 2.7 eV and 13 at 3.9 eV. For light polarised across c, the ε₂ of the transitions between bands is already over 1 at 0.3 eV, the lowest energy that is looked at, so no onset is given. A clear window, in which it stays under 1 just above the plasmon, is looked for only where the plasmon lies under 5 eV.", "At 633 nm, by axis, ε is −6.7 + 9.1i across c and 18 + 4.1i along c. Depending on the polarisation, it reflects 61% across c and 39% along c, a contrast of 22 points.", "Between 0.5 and 5 eV, a small sphere of it in water absorbs with its most prominent peak at 3.12 eV, where its cross-section for each volume is 43 μm² per μm³ and ε is −1.7 + 5.0i for the polarisation that absorbs most. By 5 eV that cross-section has risen further, to 67. The sphere's plasmon needs ε₁ near −3.5 and a small ε₂.", "From 0.50 eV to 1.55 eV the crystal is hyperbolic: ε₁ is negative for one polarisation and positive for another, and in both larger in size than ε₂. The loss matters least at 1.04 eV, where ε is −42 + 7.6i across c and 14 + 0.39i along c. Its lower end is set by the positive ε₁, and just beyond it ε is 7.4 + 7.8i along c. Its upper end is set by the negative ε₁, and just beyond it ε is −11 + 11i across c."]}, "run_times": {"this_property": ["r²SCAN single point with independent-particle optics (10 atoms, 256 k-points, 128-point k-mesh for the optics, 137 bands, k·p interpolation between the k-points): 99 s on 4 vCPUs (AMD EPYC)."]}}